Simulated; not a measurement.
{"material": "amorphous SiO₂/largely crystalline HfO₂ with an oxide layer of 75% Yb and 25% Sr", "family": "dipole layers between amorphous silica and largely crystalline hafnia", "design": {"dopant": "Yb", "codopant": "Sr", "share": 25}, "added_cations_1e14_per_cm2": {"Sr": 1.81, "Yb": 5.44}, "method": "Learned potentials made this structure. NEP89 quenched the two films, and PET-MAD relaxed them, and then, with every mass set to 25 u, melted the middle of the stack at 5000 K, held it at 3200 K for 4.5 ps, cooled it to 1400 K in 9 ps and then to 100 K, and relaxed it. r²SCAN in VASP at 420 eV (PAW, Γ point, dipole correction) then relaxed it for up to 12 steps, towards 0.12 eV/Å. Atoms tagged 0 stayed where the potentials put them, and those tagged 2 moved as one body. A threshold shift is the vacuum step of a blank, which is the same stack with a layer of HfO₂, less this stack's. The learned potential is poor for open 4f shells, so it melted Lu in place of Yb, and only the DFT relaxation tells the two apart. There Yb is trivalent, with its 4f electrons held in the core, so their levels are left out of the gap. Our DFT code has no PAW file of Eu, Gd or Yb with 4f in the core, so VASP calculated these cells. The undoped ones are our DFT code's.", "check_against_measurements": "This method missed its check: for six elements, differences between mean shifts were 0.32 V off, where 0.25 was allowed and predicting no change gives 0.44. That supports a large change's direction, and not its size. The other quantities are unchecked. Measured with Sr alone, in other stacks: the most negative of five caps of unknown dose (Kirsch et al., Applied Physics Letters, 2008), whose shifts were 0.25 to 0.6 V in size (Sivasubramani et al., VLSI Symposium 2007). No measured shift was compared for Yb.", "limits": "There is no silicon channel, gate metal or fixed charge, and the layer was put at the interface by hand. The potentials have no explicit long-range electrostatics. PET-MAD's energies favour large dipoles more than r²SCAN's do, so it probably exaggerates differences between layers. The slab's free faces can set its gap. The melt's height is fixed by an assumed volume for each oxide, which the added thickness mostly repeats.", "note": "This is one small glass. Its step scatters from glass to glass by 0.6 to 1.2 V, depending on the layer, so only the mean of many is a prediction. A state's shares are of its weight inside VASP's PAW spheres, and another division would give other shares.", "zero_of_the_shifts": "The blank only adds HfO₂ to HfO₂, which should shift nothing, yet its vacuum step lies 0.26 ± 0.05 V from that of the stack with no layer, for an unknown cause. So the zero of these shifts is unsure by about that much, and those from the blank were mostly more negative than the measured ones.", "threshold_shift_of_all_cells_V": {"mean": -0.468, "standard_error": 0.078, "cells": 127, "mean_from_the_stack_with_no_layer": -0.205}, "r2SCAN": {"vacuum_step_hafnia_less_silica_eV": -1.4, "slab_gap_eV": 4.39, "highest_filled_state_shares": {"O": 0.94, "Si": 0.0, "Hf": 0.06, "Yb": 0.0, "Sr": 0.0}, "lowest_empty_state_shares": {"O": 0.2, "Si": 0.01, "Hf": 0.72, "Yb": 0.06, "Sr": 0.02}, "threshold_shift_V": 0.061, "largest_force_left_eV_per_angstrom": 0.851, "dopants": {"Sr": {"effective_coordination_number": 4.12, "oxygen_bond_angstrom": 2.509, "share_of_its_oxygens_on_Si": 0.4, "share_of_its_oxygens_on_Hf": 0.7}, "Yb": {"effective_coordination_number": 4.92, "oxygen_bond_angstrom": 2.173, "share_of_its_oxygens_on_Si": 0.52, "share_of_its_oxygens_on_Hf": 0.56}}, "Si_O_Si_bridges": 40, "oxygens_on_one_Si": 16, "O_O_bonds": 0}, "structure_from_the_learned_potentials": {"cell_angstrom": [10.5, 10.5, 29.0], "elements": "O Si O O O O Si O O O Si O O O Si O O Si O Si O Si O O O Si O Si Si O Si Si O O O O Si O O O O O Si O O O O O Si Si Si Si O O O O O O O O Si O O Si Si Si O O Si O Si O Hf O O O Hf Hf Hf O O O Hf Hf O O O Hf Hf O O Hf O O O O Hf O O Hf Hf Hf O O O O O O Hf O Hf O O O O O Hf O Hf Hf O Hf O Hf O O O O O O Hf O Hf O O O O O Hf Hf O O O O Yb O O Yb Sr Yb Yb O Sr O O O O O O O Yb Yb O", "tags": "1010111101100101101110101000101111011100001000010010101001000001011011002222222111221221121211111221122211222111212121212121212122112212121112111111111111111111111", "positions_angstrom": [[4.87, 9.531, 12.86], [9.276, 6.598, 8.746], [9.737, 9.029, 11.299], [2.996, 5.014, 5.029], [8.61, 0.936, 10.89], [6.32, 4.729, 12.447], [9.457, 5.295, 11.434], [9.422, 6.219, 12.792], [1.563, 6.036, 6.76], [8.759, 6.176, 10.233], [0.724, 9.54, 11.773], [9.256, 2.443, 7.314], [2.486, 1.594, 8.754], [9.158, 0.847, 15.496], [8.118, 1.306, 7.203], [1.461, 8.59, 12.825], [3.876, 3.616, 11.832], [5.619, 5.34, 8.3], [1.565, 10.1, 10.523], [2.834, 0.376, 9.808], [7.022, 2.277, 13.263], [3.418, 9.474, 7.283], [3.56, 1.079, 11.086], [8.483, 7.932, 8.228], [7.847, 7.246, 15.093], [4.455, 5.193, 5.732], [5.246, 6.572, 5.37], [1.819, 4.564, 6.097], [6.205, 9.409, 11.951], [4.248, 5.209, 7.39], [6.256, 7.575, 15.558], [1.314, 3.935, 10.04], [2.541, 1.902, 13.468], [0.437, 4.982, 10.92], [0.328, 7.123, 8.693], [3.7, 6.264, 11.733], [9.282, 10.454, 16.859], [2.734, 4.652, 9.786], [0.644, 3.569, 8.601], [4.739, 2.2, 7.446], [10.146, 8.079, 6.318], [4.772, 8.794, 6.707], [7.107, 3.392, 12.078], [6.522, 4.073, 7.781], [7.016, 1.912, 6.169], [3.622, 9.763, 8.886], [6.17, 6.789, 7.828], [6.221, 10.437, 10.669], [5.922, 2.996, 6.69], [5.887, 7.631, 6.455], [7.137, 1.196, 10.203], [8.675, 8.676, 6.802], [6.478, 7.884, 11.592], [8.685, 10.321, 6.851], [1.507, 2.685, 11.083], [0.257, 4.085, 5.994], [2.465, 3.141, 6.618], [8.657, 3.914, 11.739], [2.119, 8.528, 7.136], [7.323, 1.287, 8.617], [10.026, 3.853, 7.447], [3.101, 0.407, 6.55], [5.366, 3.873, 5.43], [3.951, 4.966, 10.849], [0.922, 7.451, 7.199], [8.949, 10.315, 11.984], [8.27, 4.301, 15.174], [9.201, 5.213, 7.847], [2.874, 2.331, 11.918], [5.246, 5.187, 9.859], [3.167, 1.871, 7.298], [7.318, 8.254, 5.964], [9.746, 2.435, 22.441], [8.391, 9.439, 23.902], [3.14, 5.935, 23.912], [8.39, 5.934, 23.903], [9.758, 5.934, 22.434], [7.089, 4.182, 23.541], [9.758, 9.436, 22.433], [7.172, 2.304, 19.479], [4.663, 0.755, 18.313], [9.359, 9.313, 20.272], [1.844, 7.684, 23.542], [7.096, 7.685, 23.533], [9.523, 5.934, 20.327], [8.332, 0.699, 21.951], [5.941, 2.437, 23.97], [0.524, 2.585, 18.266], [8.128, 7.606, 19.871], [3.082, 4.177, 21.96], [1.842, 5.938, 20.118], [1.836, 0.687, 23.549], [1.027, 2.339, 16.314], [7.042, 5.701, 20.136], [4.402, 4.234, 18.226], [5.392, 7.114, 14.275], [5.791, 9.506, 18.145], [0.688, 2.435, 23.971], [5.611, 4.183, 22.157], [5.646, 2.596, 18.237], [2.928, 4.267, 19.761], [4.506, 5.935, 22.439], [0.362, 4.182, 22.158], [5.95, 5.94, 23.961], [1.388, 7.953, 18.585], [9.589, 2.434, 20.286], [3.095, 7.687, 21.957], [5.61, 0.689, 22.157], [4.494, 2.436, 22.448], [0.071, 9.495, 16.44], [3.24, 0.873, 19.847], [4.309, 6.045, 20.124], [5.952, 9.434, 23.963], [6.74, 10.051, 19.838], [5.621, 7.687, 22.145], [6.264, 7.757, 18.976], [7.089, 0.688, 23.54], [4.39, 2.539, 20.236], [4.506, 9.437, 22.441], [2.059, 9.362, 17.261], [3.132, 2.438, 23.93], [2.988, 7.646, 19.824], [8.333, 4.176, 21.952], [8.318, 4.081, 19.768], [0.699, 5.939, 23.965], [3.868, 9.468, 20.359], [3.14, 9.438, 23.913], [3.821, 8.463, 17.989], [0.362, 0.689, 22.158], [3.081, 0.699, 21.962], [5.758, 5.818, 18.625], [5.853, 9.045, 16.087], [1.838, 4.182, 23.548], [8.383, 2.437, 23.92], [1.893, 0.385, 18.425], [0.373, 7.686, 22.148], [7.066, 4.35, 17.978], [8.346, 7.687, 21.948], [8.412, 0.572, 19.786], [8.363, 5.669, 16.509], [1.707, 4.378, 18.078], [0.698, 9.432, 23.964], [6.009, 2.049, 16.366], [1.867, 2.498, 19.815], [7.112, 6.521, 12.973], [6.19, 6.395, 16.694], [2.117, 6.573, 14.475], [0.172, 7.18, 14.308], [2.02, 4.514, 15.684], [3.522, 7.629, 13.201], [0.985, 0.886, 14.77], [2.566, 10.145, 15.479], [4.66, 0.608, 14.634], [10.354, 6.034, 16.1], [8.802, 6.963, 18.118], [7.628, 9.88, 12.81], [10.405, 0.237, 12.774], [9.698, 0.984, 18.098], [7.914, 9.936, 17.575], [6.59, 2.615, 10.731], [0.311, 6.072, 18.557], [7.702, 2.378, 15.176], [9.623, 4.121, 18.182]]}, "structure_after_r2SCAN": {"cell_angstrom": [10.5, 10.5, 29.0], "elements": "O Si O O O O Si O O O Si O O O Si O O Si O Si O Si O O O Si O Si Si O Si Si O O O O Si O O O O O Si O O O O O Si Si Si Si O O O O O O O O Si O O Si Si Si O O Si O Si O Hf O O O Hf Hf Hf O O O Hf Hf O O O Hf Hf O O Hf O O O O Hf O O Hf Hf Hf O O O O O O Hf O Hf O O O O O Hf O Hf Hf O Hf O Hf O O O O O O Hf O Hf O O O O O Hf Hf O O O O Yb O O Yb Sr Yb Yb O Sr O O O O O O O Yb Yb O", "tags": "1010111101100101101110101000101111011100001000010010101001000001011011002222222111221221121211111221122211222111212121212121212122112212121112111111111111111111111", "positions_angstrom": [[4.87, 9.581, 12.679], [9.276, 6.598, 8.746], [9.709, 8.93, 11.068], [2.996, 5.014, 5.029], [8.655, 0.94, 10.831], [6.601, 4.942, 12.284], [9.639, 5.354, 11.416], [9.63, 6.372, 12.667], [1.563, 6.036, 6.76], [8.769, 6.184, 10.253], [0.716, 9.379, 11.551], [9.256, 2.443, 7.314], [2.486, 1.594, 8.754], [9.433, 0.656, 15.056], [8.118, 1.306, 7.203], [1.495, 8.44, 12.573], [4.056, 3.603, 11.697], [5.619, 5.34, 8.3], [1.509, 10.075, 10.354], [2.814, 0.363, 9.772], [7.098, 2.351, 13.042], [3.418, 9.474, 7.283], [3.512, 1.041, 11.067], [8.483, 7.932, 8.228], [8.213, 7.353, 14.701], [4.455, 5.193, 5.732], [5.246, 6.572, 5.37], [1.819, 4.564, 6.097], [6.146, 9.494, 11.7], [4.248, 5.209, 7.39], [6.621, 7.629, 15.161], [1.399, 4.015, 9.967], [2.668, 2.086, 13.368], [0.587, 5.13, 10.809], [0.328, 7.123, 8.693], [3.658, 6.203, 11.903], [9.609, 10.25, 16.397], [2.83, 4.71, 9.736], [0.644, 3.569, 8.601], [4.739, 2.2, 7.446], [10.146, 8.079, 6.318], [4.772, 8.794, 6.707], [7.319, 3.558, 11.974], [6.522, 4.073, 7.781], [7.016, 1.912, 6.169], [3.622, 9.763, 8.886], [6.17, 6.789, 7.828], [6.137, 10.753, 10.681], [5.922, 2.996, 6.69], [5.887, 7.631, 6.455], [7.2, 1.362, 10.188], [8.675, 8.676, 6.802], [6.36, 8.051, 11.084], [8.685, 10.321, 6.851], [1.582, 2.794, 11.04], [0.257, 4.085, 5.994], [2.465, 3.141, 6.618], [8.933, 3.929, 11.729], [2.119, 8.528, 7.136], [7.323, 1.287, 8.617], [10.026, 3.853, 7.447], [3.101, 0.407, 6.55], [5.366, 3.873, 5.43], [4.005, 5.037, 10.856], [0.922, 7.451, 7.199], [8.968, 10.218, 11.803], [8.671, 4.208, 14.733], [9.201, 5.213, 7.847], [2.971, 2.401, 11.804], [5.281, 5.315, 9.871], [3.167, 1.871, 7.298], [7.318, 8.254, 5.964], [10.083, 2.33, 21.822], [8.728, 9.334, 23.283], [3.478, 5.83, 23.293], [8.728, 5.83, 23.284], [10.096, 5.829, 21.816], [7.427, 4.077, 22.922], [10.096, 9.331, 21.814], [7.523, 2.207, 18.919], [4.999, 0.692, 17.752], [9.713, 9.216, 19.701], [2.181, 7.58, 22.923], [7.433, 7.58, 22.914], [9.83, 5.822, 19.742], [8.67, 0.594, 21.333], [6.278, 2.332, 23.351], [0.725, 2.564, 17.762], [8.453, 7.533, 19.294], [3.42, 4.072, 21.342], [2.158, 5.797, 19.551], [2.174, 0.582, 22.93], [1.169, 2.331, 15.824], [7.338, 5.61, 19.58], [4.695, 4.169, 17.689], [5.724, 7.287, 13.865], [5.997, 9.395, 17.796], [1.026, 2.33, 23.352], [5.949, 4.078, 21.538], [5.934, 2.539, 17.787], [3.237, 4.122, 19.173], [4.844, 5.83, 21.82], [0.7, 4.078, 21.54], [6.288, 5.835, 23.342], [1.67, 7.808, 18.061], [9.944, 2.371, 19.657], [3.432, 7.582, 21.338], [5.948, 0.584, 21.538], [4.832, 2.332, 21.829], [0.289, 9.204, 15.815], [3.513, 0.683, 19.177], [4.608, 5.929, 19.589], [6.289, 9.329, 23.344], [7.084, 9.944, 19.372], [5.959, 7.582, 21.526], [6.608, 7.651, 18.476], [7.427, 0.583, 22.921], [4.676, 2.423, 19.645], [4.843, 9.332, 21.822], [2.48, 8.845, 16.487], [3.47, 2.333, 23.311], [3.27, 7.506, 19.255], [8.671, 4.071, 21.334], [8.593, 4.014, 19.213], [1.037, 5.834, 23.347], [4.349, 9.33, 19.68], [3.477, 9.333, 23.294], [4.173, 8.086, 17.428], [0.7, 0.584, 21.539], [3.419, 0.594, 21.343], [6.026, 5.763, 18.094], [6.183, 9.061, 15.762], [2.175, 4.077, 22.929], [8.72, 2.332, 23.302], [2.407, -0.1, 17.751], [0.71, 7.581, 21.53], [7.331, 4.293, 17.452], [8.683, 7.582, 21.329], [8.746, 0.452, 19.199], [8.588, 5.549, 16.067], [1.964, 4.278, 17.523], [1.036, 9.328, 23.345], [6.316, 2.024, 15.942], [2.196, 2.306, 19.118], [7.326, 6.814, 12.437], [6.536, 6.343, 16.182], [2.345, 7.292, 14.915], [0.19, 7.467, 14.323], [2.125, 4.49, 15.114], [3.632, 7.836, 13.216], [1.203, 0.813, 14.41], [2.862, 10.134, 14.912], [4.894, 0.802, 14.353], [10.624, 5.909, 15.67], [9.129, 6.896, 17.564], [7.634, 9.732, 12.592], [10.444, 0.064, 12.578], [10.157, 0.774, 17.58], [8.269, 9.816, 17.211], [6.837, 2.877, 10.568], [0.615, 5.972, 18.009], [8.039, 2.309, 14.868], [9.841, 4.066, 17.594]]}, "run_times": ["melt and quench of 2 cells with the learned potential PET-MAD, 64 runs (163 atoms): 2,283 to 5,986 s each on 4 vCPUs (AMD EPYC, Intel Xeon).", "r²SCAN relaxation in VASP, 127 runs (163 atoms): 1,312 to 5,011 s each on 16 vCPUs (AMD EPYC, Intel Xeon).", "HSE06 single point in VASP, 4 runs (163 atoms): 970 to 1,998 s each on 16 vCPUs (AMD EPYC)."]}